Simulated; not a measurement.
{"formula": "ZnInGaTeSe3", "space_group": "P1", "property": "surface energy and band edges", "of": {"face": "(1 0 -1)", "terminations": ["Se, with In at 0.60 Å beneath it as cut", "Se, with Zn at 0.53 Å, Se at 1.09 Å and Ga at 1.85 Å beneath it as cut"]}, "method": {"name": "r²SCAN+rVV10 on a slab", "program": "dft"}, "notes": ["The cut breaks 2.7 In–Se (2.61 Å) and 2.7 Zn–Se (2.46 Å) bonds per nm², for the two new faces together.", "The slab's two sides differ, so its energy and stress are their means, and any pair of numbers is in the order of the terminations.", "The slab is bare and stoichiometric. A learned potential (PET-OMat) chose its cut.", "The values leave out spin–orbit coupling.", "The remaining notes are on the crystal's structure and ground state.", "The gap in r²SCAN+rVV10 is typically 20 to 30% too narrow, by our tests.", "With spin–orbit coupling a gap in r²SCAN+rVV10 is usually too narrow, so it needn't be nearer the real one than the gap without."], "caution": "Some of these results are doubtful; see the notes after them.", "structure": {"cell": {"a": 5.819, "b": 5.825, "c": 6.868, "alpha": 113.88, "beta": 113.79, "gamma": 91.3}, "sites": [["Zn", "1a", 0, 0, 0], ["In", "1a", 0.4861, 0.5177, 0.003], ["Ga", "1a", 0.2584, 0.7762, 0.5141], ["Te", "1a", 0.881, 0.3746, 0.2923], ["Se", "1a", 0.0983, 0.119, 0.7326], ["Se", "1a", 0.3785, 0.9175, 0.2747], ["Se", "1a", 0.6224, 0.6359, 0.7317]], "relaxed_in": "r²SCAN+rVV10", "starting_structure": "a calculated one from the Open Quantum Materials Database", "slab": {"atoms": 28, "thickness_A": 20.5, "surface_cell": {"a": 5.82, "b": 6.98, "gamma": 114.6}}}, "values": {"mean_surface_energy_J_per_m2": null, "ionisation_energy_eV": null, "electron_affinity_eV": null}, "ground_state": {"method": "r²SCAN+rVV10", "program": "dft", "energy_above_hull_meV_per_atom": 19, "magnetic_order": "none"}, "notes_on_the_results": {"notes": ["As cut, the slab has an electric field inside, from a polar cut or from charge that passes between its sides, and it wasn't relaxed. Another termination of this face needn't have one. Such a field tilts a slab's levels, and makes its energy depend on its thickness. So its figures are unreliable, and none is given as a value."], "on_the_method": {"known_error": "None applies, since it gives no value."}}, "run_times": {"this_property": ["The learned potential PET-OMat, first guess at the structure, which DFT may not use (7 atoms): 8 s on 4 vCPUs (AMD EPYC).", "The learned potential PET-OMat, screening and relaxations of candidate slabs, 6 runs (at most 128 atoms): from 52 s (1 face) to 3.5 min (12 faces) on 16 vCPUs (AMD EPYC), summing to 8.4 min.", "r²SCAN+rVV10 single point, 41 runs: from 20 s (14 atoms, 40 k-points) to 42 min (56 atoms, 50 k-points, cell with vacuum) on 16 vCPUs, summing to 4.6 h.", "r²SCAN+rVV10 single point, 5 runs (7 atoms): from 16 s (54 k-points) to 32 s (60 k-points) on 4 vCPUs, summing to 2.1 min.", "r²SCAN+rVV10 relaxation in a fixed cell, 5 runs (cell with vacuum): from 10 min (42 atoms, 6 k-points, 8 steps) to 3.8 h (56 atoms, 28 k-points, 17 steps) on 16 vCPUs, summing to 5.9 h.", "r²SCAN+rVV10 single point with band energies (56 atoms, 8 k-points, bands at 22 k-points, cell with vacuum): 16 min on 16 vCPUs (Intel Xeon).", "r²SCAN+rVV10 single point with band energies, 2 runs (7 atoms, bands at 1 k-point): 27 s (45 k-points) and 32 s (4×4×4 k-mesh) on 4 vCPUs (Intel Xeon).", "HSE06 single point with band energies (7 atoms, 4×4×4 k-mesh, bands at 1 k-point): 2.2 min on 16 vCPUs (Intel Xeon).", "HSE06 single point (42 atoms, 6 k-points, cell with vacuum): 80 min on 16 vCPUs (Intel Xeon).", "HSE06 single point (42 atoms, 8 k-points, cell with vacuum): 85 min on 32 vCPUs (AMD EPYC).", "Together these used 242 vCPU-hours.", "These runs were for 12 cuts of its faces together."]}}